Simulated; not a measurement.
{"formula": "Sc5MgIn3", "space_group": "P6_3/mcm", "property": "relaxed structure and formation energy", "method": {"name": "r²SCAN", "program": "dft", "known_error": "On alloys and other crystals with few anions or none in our tests, it missed measured formation enthalpies by 0.05 eV per atom and volumes by 1.5% on average. Its competing phases and elements may have used any of our builds. Put on one zero, their energies agreed within 0.13 meV per atom in nine of ten, but about one magnetic run in fifty ended in another state."}, "notes": ["A learned potential took the relaxation's first steps, and DFT finished it. No distortion of lower symmetry was looked for, except any that an order of spins or orbitals brings, so the crystal may be unstable against one.", "The hull is built from a list of measured and predicted phases of these elements, in the same method. Most of those were relaxed by a learned potential and then loosely by DFT, which in a few left the potential's cell as it was.", "In our tests the cohesive energies of 22 transition metals missed by 0.4 eV per atom on average, and a compound carries its elements' errors in proportion.", "The states at the Fermi level are averaged over about 0.1 eV.", "A label such as Sc1 counts that element's sites, in the structure's order.", "The formation energy is relative to hcp Sc (ferromagnetic in r²SCAN, unlike the real metal; the moments lower that metal by about 40 meV per Sc atom), hcp Mg and tetragonal In.", "Our list of phases has no other structure of this formula, so none was compared."], "caution": "Some of these results are doubtful; see the notes after them.", "structure": {"cell": {"a": 8.724, "c": 6.214}, "sites": [["Sc", "4d", "1/3", "2/3", 0], ["Sc", "6g", 0.317, 0, 0.25], ["Mg", "2b", 0, 0, 0], ["In", "6g", 0.6515, 0, 0.25]], "relaxed_in": "r²SCAN", "before_relaxation": {"source": "a calculated one from the Open Quantum Materials Database", "space_group": "P6_3/mcm", "cell": {"a": 8.736, "c": 6.199}, "sites": [["Sc", "4d", "1/3", "2/3", 0], ["Sc", "6g", 0.3147, 0, 0.25], ["Mg", "2b", 0, 0, 0], ["In", "6g", 0.6491, 0, 0.25]]}}, "values": {"formation_energy_eV_per_atom": -0.461, "energy_above_hull_meV_per_atom": 0, "cohesive_energy_eV_per_atom": 3.69, "band_gap_eV": 0.0, "states_at_fermi_level_per_eV_per_atom": 0.49, "unenhanced_sommerfeld_coefficient_mJ_per_K2_per_mol_of_atoms": 1.16, "density_g_per_cm3": 4.81, "volume_Å3_per_atom": 22.76, "magnetic_order": "antiferromagnetic", "kind_of_order_is_decided_in_this_method": false, "net_moment_μB_per_formula_unit": 0.0, "dimensions_of_bonding": 3, "is_polar": false, "nearest_neighbours_Å": {"Sc–In": 2.91, "Mg–Mg": 3.11, "Sc–Sc": 3.11}, "neighbours": {"Sc1": "8 Sc (2 at 3.11 and 6 at 3.36 Å) and 6 In at 3.24 Å", "Sc2": "5 In (2 at 2.91, 1 at 2.92 and 2 at 3.12 Å), 2 Mg at 3.17 Å and 4 Sc at 3.36 Å", "Mg": "2 Mg at 3.11 Å, 6 Sc at 3.17 Å and 6 In at 3.41 Å", "In": "9 Sc at 2.91 to 3.24 Å and 2 Mg at 3.41 Å"}, "lowest_mixture_of_other_formulas": [{"formula": "Sc2In", "space_group": "P6_3/mmc", "share_of_atoms": 0.667, "formation_energy_eV_per_atom": -0.477, "structure_is_from": "the Materials Project"}, {"formula": "ScMg2In", "space_group": "P4/mmm", "share_of_atoms": 0.222, "formation_energy_eV_per_atom": -0.302, "structure_is_from": "Alexandria"}, {"formula": "ScIn", "space_group": "P4/mmm", "share_of_atoms": 0.111, "formation_energy_eV_per_atom": -0.556, "structure_is_from": "the Materials Project"}], "energy_above_that_mixture_meV_per_atom": -14}, "notes_on_the_results": {"notes": ["The relaxed crystal is itself among the listed phases, one from OQMD.", "The magnetic order is undecided, since the lowest states are too close to rank with confidence. DFT often gives a metal weak moments that the real one lacks, so this one's may not be real.", "In its magnetic order, a distortion strains the crystal by up to 0.3% and shifts atoms by up to 0.02 Å, which is averaged out in the structure that is given."]}, "run_times": {"relaxation_and_ground_state": ["The learned potential PET-MAD, first guess at the structure, which DFT may not use (18 atoms): 15 s on 4 vCPUs (AMD EPYC).", "r²SCAN single point, 3 runs (18 atoms): from 11 s (96 k-points, light settings) to 35 s (36 k-points, spin-polarised) on 4 vCPUs (AMD EPYC), summing to 75 s.", "r²SCAN single point, 12 runs (spin-polarised): from 18 s (18 atoms, 96 k-points, light settings) to 91 s (36 atoms, 144 k-points) on 16 vCPUs, summing to 9.2 min.", "r²SCAN relaxation, 3 runs (spin-polarised): from 25 s (18 atoms, 150 k-points, 4 steps) to 85 s (36 atoms, 48 k-points, 4 steps) on 16 vCPUs (AMD EPYC), summing to 3.2 min.", "r²SCAN single point, 2 runs (18 atoms, 96 k-points, spin-polarised, light settings): 2.4 to 2.9 min each on 4 vCPUs (AMD EPYC).", "r²SCAN single point, 2 runs (36 atoms, 48 k-points, spin-polarised, light settings): 1.9 to 2.0 min each on 16 vCPUs (AMD EPYC).", "r²SCAN single point with band energies (36 atoms, 144 k-points, bands at 84 k-points, spin-polarised): 3.6 min on 16 vCPUs (Intel Xeon).", "Together these used 5.7 vCPU-hours."]}}